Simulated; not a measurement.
{"formula": "CdS", "space_group": "F-43m", "property": "point defect", "of": {"defect": "Ag on Cd's site"}, "method": {"name": "r²SCAN supercell at one k-point, searched from several starting structures in PBEsol, corrected for its size, and set against HSE06's band edges, with the energies of the states that are stable or nearly so from a larger supercell of 128 atoms", "program": "VASP 6.6.1, with our DFT code for the band edges and the permittivity, and pydefect 0.10.1 for the correction", "known_error": "Twenty-four acceptors' levels were 0.26 eV from measured ones on average, and mostly too deep, and localised holes were up to 0.8 eV too deep; formation energies were 0.5 eV off for Schottky and Frenkel pairs, nearly all in halides, and a like calculation of neutral oxygen vacancies was 0.8 eV off; those tests had no larger supercell, with which 21 acceptors' error fell from 0.22 to 0.16 eV."}, "notes": ["Where Ag has a partly filled d or f shell, its levels are less sure, since r²SCAN misplaces such a shell.", "The remaining notes are on the crystal's structure and ground state.", "The gap in r²SCAN is typically 20 to 30% too narrow, by our tests."], "caution": "Some of these results are doubtful; see the notes after them.", "structure": {"cell": {"a": 5.878}, "sites": [["Cd", "4a", 0, 0, 0], ["S", "4c", 0.25, 0.25, 0.25]], "relaxed_in": "r²SCAN", "starting_structure": "a measured one from the Crystallography Open Database"}, "values": {"host_band_gap_eV": 2.11, "stable_charges": [0, -1], "further_charges_may_be_stable": true, "transition_levels": [{"charges": "0/-1", "above_valence_band_eV": 0.91, "below_conduction_band_eV": 1.2, "kind": "hole localised at the defect"}], "formation_energy_with_fermi_level_at_valence_band_top_eV": {"+3": 1.83, "+2": 1.2, "+1": 1.21, "0": 0.84, "-1": 1.75}, "formation_energy_with_fermi_level_in_mid_gap_eV": 0.7, "growth_for_these_energies": {"favours_the_defect": "most", "chemical_potentials_from_elements_at_0_K_eV": {"Ag": -0.17, "Cd": -1.58}, "in_equilibrium_with": ["solid AgS₂ (structure by analogy)", "solid Ag₂S from the Materials Project"]}, "unpaired_electrons": {"0": 1, "-1": 0}}, "measured": ["Measured on CdS (P63mc): defect level above the valence band 260 meV, or 0.26 eV (for Ag, acceptor).", "Measured on CdS (P63mc): defect level above the valence band 260 meV (for Ag, acceptor)."], "ground_state": {"method": "r²SCAN", "program": "our DFT code", "energy_above_hull_meV_per_atom": 0, "magnetic_order": "none"}, "notes_on_the_results": {"notes": ["Charges from +3 to −3 were calculated, in a supercell of 54 atoms whose images lie 12.5 Å apart. There, at one mean-value k-point, away from Γ, VASP relaxed 23 defect structures with PBEsol, and then, with r²SCAN, the best at each charge that the defect held. A relaxation stops, often at its first step in the second functional, once it is predicted to gain under 4 meV more in the first or 8 meV in the second, and that gain is counted. One that runs out of steps may have up to 50 meV left. The size correction (after Kumagai and Oba) uses a static permittivity of 9.1.", "Aligned by the mean electrostatic potential, HSE06's valence-band top lies 0.38 eV below r²SCAN's, and its conduction-band bottom 0.20 eV above r²SCAN's, whose gap is 1.53 eV with the supercell's settings. Unless it is said below, a deep level stays put while those edges move, so its depth changes by that edge's shift.", "With r²SCAN, VASP also relaxed the states that are stable or nearly so in a larger supercell, of 128 atoms whose images lie 16.6 Å apart, and corrected them likewise. That changed their energies by +0.06 eV at 0, +0.05 eV at 0 with the hole trapped and −0.01 eV at −1. The results include those changes, while the structures, the relaxation that follows a capture and any other state's energy are the first cell's. Counting from the valence-band top, the first cell alone gave (0/−1) at 0.96 eV.", "At the level (0/−1) the hole is localised on and around one Ag (one with 4 S neighbours). Its energy is taken from the orbital that it empties, in the distorted cell with that orbital filled, since r²SCAN would spread it out, and moves with the valence-band top from r²SCAN to HSE06. It isn't known whether the defect can turn positive, since no starting structure put a second hole into the first one's distortion.", "At a charge of −1, it has 4 S at 2.50 to 2.54 Å, where Cd had 4 S at 2.55 Å. At a charge of 0 the defect has the localised hole. 40% of its orbital is on one Ag, with 34% in all on two S nearby. The Ag's 4 bonds to S, of 2.50 to 2.54 Å, change by between −0.05 and +0.05 Å.", "At a charge of +1 it or the atoms near it can rearrange, but the best such structure that was found misses being stable by 0.37 eV where it comes nearest: it has 4 S at 2.40 to 2.81 Å, where Cd had 4 S at 2.55 Å, and lies 0.9 Å off the site, and 2 S atoms have moved 1.0 to 1.1 Å off their sites.", "The following capture's numbers are only for information, and aren't settled, since the carrier is loosely trapped, and in GaN such a one's emission came out 0.8 eV too low. At a charge of 0 the defect can capture an electron from the conduction-band bottom, which frees 1.20 eV. The atoms then move, by 2.6 amu^½ Å in mass-weighted distance, and give 0.25 eV to phonons, so the emission peaks at 0.95 eV. Of that relaxation, 0.12 eV is the correction for the cell's size, mostly for the ions' polarisation beyond it. The motion and its forces are only those within the cell. By the forces that set off that motion, the phonons' mean energy is 27 meV, and so the Huang–Rhys factor is 9.2. That makes the band 0.19 eV wide at half its height in the cold, and 0.28 eV at 300 K. The two states' parabolas cross 0.92 eV up, which is the classical barrier to capture without light. Any error in HSE06's gap passes into these energies.", "With the Fermi level less than 0.36 eV below the conduction-band bottom its energy is below zero, so it would form until it had pushed the Fermi level back.", "At a charge of +3, where it isn't stable, the last carriers may be the band's own, which only so small a cell holds near the defect. In GaN, two holes that spread as far over their neighbours as this one still came out about 0.2 eV too deep in the larger supercell. Only the nearest neighbours are listed, so longer bonds may be left out.", "Another form of this crystal is 3 meV per atom lower, so this one may be unstable to a distortion that this supercell can't hold."]}, "run_times": {"this_property": ["Our DFT code, r²SCAN single point (2 atoms, 6×6×6 k-mesh): 3 s on 4 vCPUs (AMD EPYC).", "Our DFT code, HSE06 single point (2 atoms, 6×6×6 k-mesh): 4 s on 16 vCPUs (AMD EPYC).", "Our DFT code, r²SCAN single point with band energies (2 atoms, 7×7×7 k-mesh, bands at 4 k-points): 4 s on 4 vCPUs (AMD EPYC).", "Our DFT code, r²SCAN DFPT Γ-point phonons, permittivity and Born charges with their ground state (2 atoms, 7×7×7 k-mesh, 9×9×9 k-mesh for the density and further k-points of its own for the field's response): 11 s on 4 vCPUs (AMD EPYC).", "pydefect, finite-size charge corrections, 32 runs: 2 to 3 s each on 4 vCPUs, summing to 71 s.", "Its runs, timed or not, include those on the perfect crystal, and any on an element, but not those behind its hull of competing phases."]}}